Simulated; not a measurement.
{"formula": "Ni5P4", "space_group": "P6_3mc", "property": "optical response and colour of a metal", "method": {"name": "r²SCAN", "program": "dft", "known_error": "In our tests on 21 metals, its reflectance near 633 nm missed the measured one by 4 percentage points in the median, but by 19 to 28 in copper, TiN and AuAl₂, and in an earlier test by 38 in VN."}, "notes": ["The spectrum is that of independent particles, without local fields or spin–orbit coupling. The free electrons' damping isn't calculated, but taken as 0.1 eV. The transitions between bands are smeared by 0.1 eV, and their lifetimes, which would smooth peaks and dips, are left out.", "A reflectance is a flat surface's at normal incidence, and the colour is that of its mirror reflection in daylight. They and ε are means over polarisations. The film is free-standing and has that mean ε, and the sunlight is AM1.5G. The sphere is far smaller than the wavelength, and a value for a range is a mean over photon energy.", "The lowest plasmon is taken as the first energy at which ε₁ rises through zero with an ε₂ under 2, or under 5 if that zero is sharp. The strongest peak of energy loss can lie far higher. Over 8 eV ε₁ often grazes zero, so the plasmon can be many eV wide, and another zero could have counted. Its energy hasn't been tested against measurement."], "structure": {"cell": {"a": 6.737, "c": 10.914}, "sites": [["Ni", "2a", 0, 0, 0], ["Ni", "6c", 0.2068, 0.7932, 0.0394], ["Ni", "6c", 0.46, 0.54, 0.6805], ["Ni", "6c", 0.4628, 0.5372, 0.3903], ["P", "2a", 0, 0, 0.3011], ["P", "2b", "1/3", "2/3", 0.86], ["P", "6c", 0.1792, 0.8208, 0.2435], ["P", "6c", 0.1813, 0.8187, 0.5324]], "relaxed_in": "r²SCAN", "starting_structure": "a measured one from the Crystallography Open Database"}, "values": {"unscreened_plasma_energy_of_free_electrons_eV": 2.43, "least_unscreened_plasma_energy_over_polarisations_eV": 2.21, "polarisation_of_plasmon_and_onset": "along c", "lowest_plasmon_eV": 20.97, "interband_onset_eV": null, "reflectance_percent": {"450 nm": 45, "550 nm": 51, "633 nm": 54, "650 nm": 54}, "permittivity_at_633_nm": {"ε1": 2.0, "ε2": 22}, "interband_ε2": {"0.5 eV": 53, "0.75 eV": 36, "1 eV": 28, "1.25 eV": 31, "1.5 eV": 27, "2 eV": 21, "3 eV": 13, "5 eV": 9.9}, "colour_CIELAB": {"L*": 77, "a*": 1, "b*": 6, "C*": 6}, "sunlight_absorbed_by_an_opaque_piece_percent": 46, "daylight_through_a_10_nm_film_percent": 24, "width_of_hyperbolic_range_eV": 0.0, "absorption_of_a_small_sphere_in_water_um2_per_um3": {"400 to 700 nm": 15, "700 to 1350 nm": 4.4}, "mean_interband_ε2_from_800_to_2500_nm": 33}, "ground_state": {"method": "r²SCAN", "program": "dft", "energy_above_hull_meV_per_atom": 0, "magnetic_order": "none"}, "notes_on_the_results": {"notes": ["The DFT code found the electrons' ground state again for the spectrum, with its own PAW datasets, at the structure that an earlier build had relaxed. The spectrum's ε₁ includes, at each photon energy, the part from the empty bands above those that are summed, and from the atoms' cores where their datasets allow that.", "The free electrons' plasma energy is 2.43 eV (2.2 across c and 2.8 along c). The plasmon is given for light polarised along c, where the crystal conducts best. That polarisation's ε₁ first rises through zero at 0.94 eV, but with an ε₂ of 32 that is too damped to count as a plasmon. The lowest zero that is sharp, or has little loss, is the plasmon at 20.97 eV.", "For light polarised along c, the ε₂ of the transitions between bands is already over 1 at 0.3 eV, the lowest energy that is looked at, so no onset is given. A clear window, in which it stays under 1 just above the plasmon, is looked for only where the plasmon lies under 5 eV.", "At 633 nm, by axis, ε is 3.7 + 23i across c and −1.4 + 19i along c.", "The absorption of a small sphere of it in water has no strong, clear peak between 0.5 and 5 eV, but rises to 43 μm² per μm³ by 5 eV. The sphere's plasmon needs ε₁ near −3.5 and a small ε₂.", "From 1.59 eV to 2.26 eV, ε₁ is negative for one polarisation and positive for another, and that is the widest of several such stretches. But to count as hyperbolic it has to be larger in size than ε₂ in both, and no such range is 0.05 eV wide. Within that stretch it comes nearest at 1.76 eV, where ε is 7.0 + 26i across c and −3.3 + 23i along c."]}, "run_times": {"this_property": ["r²SCAN single point with independent-particle optics (36 atoms, 196 k-points, 240 empty bands, k·p interpolation between the k-points): 5.0 min on 16 vCPUs (Intel Xeon)."]}}